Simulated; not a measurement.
{"formula": "Ca4Te3Br2", "space_group": "C2/m", "property": "effective masses", "method": {"name": "r²SCAN+rVV10 without spin–orbit coupling or phonons, as the bare bands' conductivity masses, averaged over each edge's carriers at 300 K", "program": "The DFT code and BoltzTraP2 26.3.1", "known_error": "In our tests against HSE06 with spin–orbit coupling, r²SCAN's mean masses were 8% off for the electrons of 12 semiconductors and 13% off for the holes of nine, which were mostly too light."}, "notes": ["A carrier's mass is the harmonic mean over directions.", "The distance to the next band is the least at one k-point, among the states within 0.1 eV of the edge.", "Spin–orbit coupling on its heavy atoms can change the masses markedly.", "Coordinates of k are in the reciprocal axes of the conventional cell.", "The remaining notes are on the crystal's structure and ground state.", "The gap in r²SCAN+rVV10 is typically 20 to 30% too narrow, by our tests.", "With spin–orbit coupling a gap in r²SCAN+rVV10 is usually too narrow, so it needn't be nearer the real one than the gap without."], "values": {"electron_mass_mₑ": 0.55, "electron_masses_by_direction_mₑ": {"along b": 0.28, "at 7° from a": 0.6, "at 7° from the normal to the ab plane": 4.5}, "electron_density_of_states_mass_mₑ": 0.83, "effective_density_of_conduction_states_at_300_K_per_cm3": 1.9e+19, "conduction_bottom_at": "zone-boundary point k = (1, 0, 0)", "distance_to_the_next_conduction_band_eV": 0.76, "hole_mass_mₑ": 0.77, "hole_masses_by_direction_mₑ": {"along b": 0.35, "along a": 1.1, "normal to the ab plane": 8.2}, "hole_density_of_states_mass_mₑ": 1.2, "effective_density_of_valence_states_at_300_K_per_cm3": 3.3e+19, "valence_top_at": "Γ", "distance_to_the_next_valence_band_eV": 0.01}, "structure": {"cell": {"a": 14.814, "b": 4.428, "c": 11.018, "beta": 123.61}, "sites": [["Ca", "4i", 0.22, 0, 0.3033], ["Ca", "4i", 0.3993, 0, 0.0991], ["Te", "2a", 0, 0, 0], ["Te", "4i", 0.1809, 0, 0.783], ["Br", "4i", 0.3777, 0, 0.6198]], "relaxed_in": "r²SCAN+rVV10", "starting_structure": "a calculated one from the Alexandria database"}, "ground_state": {"method": "r²SCAN+rVV10", "program": "dft", "energy_above_hull_meV_per_atom": 44, "magnetic_order": "none"}, "run_times": {"this_property": ["r²SCAN+rVV10 single point with band energies, 6 runs (9 atoms, 30 k-points): from 8 s (bands at 58 k-points) to 24 s (bands at 259 k-points) on 16 vCPUs, summing to 84 s.", "BoltzTraP2, band interpolation and Boltzmann transport (9 atoms, 4 bands, 684 irreducible k-points): 28 s on 4 vCPUs (AMD EPYC).", "Together these used 24 vCPU-minutes."]}}